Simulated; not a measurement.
{"formula": "C10H8CdClN3S", "space_group": "P-1", "property": "orbital make-up of the electronic states", "method": {"name": "r²SCAN+rVV10, with Löwdin's projections of the states", "program": "our DFT code", "known_error": "In our tests on 61 crystals, our DFT code and VASP agreed within 0.05 eV on a centre and 1 point on a share nine times in ten, but another choice of orbitals often changes a share by 10 to 60% of itself, and typically moves a centre by 0.1 eV, or by 0.3 for an early metal's d and 0.7 for a metal's p."}, "notes": ["Our DFT code projects the states on free atoms' orbitals, made orthogonal by Löwdin's method, and our own script averages over energy, so counts and shares are approximate.", "A shell's centre is the mean energy of the middle 80% of its filled states, over all its element's atoms, and its marks are the means around their 10% and 90% points. Its count includes its share of the bonds, so a formally empty shell has one too.", "What a shell has below the lowest energy that is counted, as in the 2s bands of N, O and F, is left out, so its count can be short.", "In our tests against measurement (in arXiv:1505.05245 and arXiv:2007.11150), r²SCAN put the d states of Zn and Cd 1.6 to 3.2 eV too high.", "Energies are from the valence-band top, and states are counted down to −12 eV, or −17 for Cd 4d. A shell may have gaps between its marks, so its centre is a mean and needn't be a level. Weight in a distant band can pull a mark far out, and the centre too.", "The shares of the highest filled and the lowest empty state are means over any states that are degenerate with them. Those within 0.3 eV can differ, since a flatter band nearby can outweigh that state.", "The rest of the states lies in shells that aren't named, such as most elements' outer s, or in no orbital, as between the atoms. Most metals' empty p shells aren't projected on, so their neighbours' counts and shares take in part of that weight.", "The remaining notes are on the crystal's structure and ground state.", "The gap in r²SCAN+rVV10 is typically 20 to 30% too narrow, by our tests."], "structure": {"cell": {"a": 7.318, "b": 8.359, "c": 10.462, "alpha": 105.02, "beta": 98.21, "gamma": 111.93}, "sites": [["Cd", "2i", 0.1358, 0.4003, 0.0998], ["C", "2i", 0.1665, 0.4285, 0.4177], ["C", "2i", 0.2241, -0.0052, 0.4954], ["C", "2i", 0.236, 0.5035, 0.5615], ["C", "2i", 0.243, 0.0352, 0.9981], ["C", "2i", 0.2985, 0.0828, 0.6387], ["C", "2i", 0.3185, 0.0734, 0.4087], ["C", "2i", 0.4058, 0.6679, 0.6205], ["C", "2i", 0.4273, 0.6698, 0.3914], ["C", "2i", 0.47, 0.2471, 0.6959], ["C", "2i", 0.4936, 0.2427, 0.4635], ["N", "2i", 0.2557, 0.1797, 0.0588], ["N", "2i", 0.2577, 0.5074, 0.3361], ["N", "2i", 0.4541, 0.6607, 0.1577], ["H", "2i", 0.0311, 0.2995, 0.3671], ["H", "2i", 0.0897, 0.8646, 0.4528], ["H", "2i", 0.1569, 0.4324, 0.6243], ["H", "2i", 0.2205, 0.0214, 0.7065], ["H", "2i", 0.2596, 0.0068, 0.2982], ["H", "2i", 0.4307, 0.7459, 0.1096], ["H", "2i", 0.4662, 0.73, 0.7311], ["H", "2i", 0.4361, 0.3709, 0.8776], ["S", "2i", 0.2379, 0.838, 0.9153], ["Cl", "2i", 0.0639, 0.3715, 0.8457]], "relaxed_in": "r²SCAN+rVV10", "starting_structure": "a measured one from the Crystallography Open Database"}, "values": {"filled_shells": {"Cd 4d": {"electrons_per_atom": 10.0, "centre_eV": -6.65, "lower_mark_eV": -7.3, "upper_mark_eV": -5.2}, "C 2p": {"electrons_per_atom": 2.7, "centre_eV": -4.71, "lower_mark_eV": -9.3, "upper_mark_eV": -1.0}, "N 2p": {"electrons_per_atom": 3.8, "centre_eV": -4.2, "lower_mark_eV": -8.1, "upper_mark_eV": -0.6}, "H 1s": {"electrons_per_atom": 0.6, "centre_eV": -5.94, "lower_mark_eV": -9.6, "upper_mark_eV": -3.1}, "S 3p": {"electrons_per_atom": 4.3, "centre_eV": -1.88, "lower_mark_eV": -5.9, "upper_mark_eV": -0.1}, "Cl 3p": {"electrons_per_atom": 5.7, "centre_eV": -1.51, "lower_mark_eV": -3.1, "upper_mark_eV": -0.7}}, "shares_within_0.3_eV_of_the_valence_band_top_percent": {"S 3p": 45, "C 2p": 23, "N 2p": 21, "Cl 3p": 7, "Cd 4d": 2, "H 1s": 1, "the rest": 2}, "shares_within_0.3_eV_of_the_conduction_band_bottom_percent": {"C 2p": 80, "N 2p": 16, "H 1s": 1, "the rest": 4}, "shares_of_the_highest_filled_state_percent": {"S 3p": 60, "N 2p": 20, "Cl 3p": 7, "C 2p": 5, "Cd 4d": 4, "H 1s": 1, "the rest": 3}, "shares_of_the_lowest_empty_state_percent": {"C 2p": 81, "N 2p": 15, "H 1s": 1, "the rest": 4}}, "ground_state": {"method": "r²SCAN+rVV10", "program": "our DFT code", "energy_above_hull_meV_per_atom": 213, "magnetic_order": "none"}, "run_times": {"this_property": ["Our DFT code, r²SCAN+rVV10 single point with density of states (48 atoms, 48 k-points, 432-point k-mesh for the density of states): 2.0 min on 16 vCPUs (AMD EPYC)."]}}